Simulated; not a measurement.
{"series": "Core levels of the products of the adsorption of EtSH on the bare (100) faces of group IV", "what_changes": "the crystal", "about": "These values are gathered from the members' own records, and the series may have further members that aren't given here. A pair of members is compared in the methods that have both. The methods disagree on it if two put it in opposite orders, each by more than any stated margin, and it's otherwise too close to tell if one is within that margin. Signs are counted likewise. A percentage is null where the mean size is within the margin. Agreement between methods doesn't show that they're right.", "quantities": [{"quantity": "S 2p3/2 binding energy from the clean face's vacuum level, in eV", "methods_and_checks": ["Plane-wave PAW DFT in VASP 6.6.1, as the difference of total energies with and without a core hole, corrected on a surface for the hole's periodic images. Each functional takes the same structure, which r²SCAN+rVV10 in our DFT code relaxed, mostly from a learned potential's proposal. Each element's binding energies are tied to one measured line, so the functionals' agreement on their size shows little, and it's their changes between members that test them. The runs have a frozen core, and on our test molecules r²SCAN's 2p shifts of Al, Si, P and S were on average 6 to 7% larger than all-electron PySCF's, by up to 0.6 eV, and some metals' were off by as large a share or more. A small shift whose initial- and final-state parts nearly cancel can be off by a larger one. A member with unlike atoms of an element gives the sort that its note names. Unless the quantity names an element, that atom can be of another element from one member to the next, as the one that binds comes first. Outside metals each face has its own zero, its vacuum level, so a change of binding energy between faces includes that of their potentials, and spectra wouldn't show it as it stands. Members can differ in their site and coverage, and their own records have the known errors."], "members": [{"member": "bare diamond(100), with symmetric dimers (2×1)", "note": "2p3/2 of S in C2H5S, bonded to C, and to C of the surface; its sort is unchecked against measurements", "r²SCAN": 168.1, "HSE06": 168.1, "PBEsol": 168.17}, {"member": "bare Si(100), with buckled dimers (p(2×2))", "note": "2p3/2 of S in C2H5S, bonded to C, and to Si of the surface; its sort is unchecked against measurements", "r²SCAN": 167.19, "HSE06": 167.17, "PBEsol": 167.19}], "agreement": {"margin": 0.1, "all methods": {"on_each_member's_sign": {"agree": 2, "disagree": 0}, "on_each_pair's_order": {"agree": 1, "disagree": 0}}, "HSE06 against r²SCAN": {"on_each_member's_sign": {"agree": 2, "disagree": 0}, "on_each_pair's_order": {"agree": 1, "disagree": 0}, "mean_difference": -0.01, "mean_absolute_difference_as_percent_of_the_mean_size": 0.0, "mean_absolute_difference_in_changes_between_members_as_percent_of_their_mean_size": 2.2}, "PBEsol against r²SCAN": {"on_each_member's_sign": {"agree": 2, "disagree": 0}, "on_each_pair's_order": {"agree": 1, "disagree": 0}, "mean_difference": 0.035, "mean_absolute_difference_as_percent_of_the_mean_size": 0.0, "mean_absolute_difference_in_changes_between_members_as_percent_of_their_mean_size": 7.7}}}, {"quantity": "shift from free EtSH's S bonded to H and C, in eV", "methods_and_checks": ["Plane-wave PAW DFT in VASP 6.6.1, as the difference of total energies with and without a core hole, corrected on a surface for the hole's periodic images. Each functional takes the same structure, which r²SCAN+rVV10 in our DFT code relaxed, mostly from a learned potential's proposal. Each element's binding energies are tied to one measured line, so the functionals' agreement on their size shows little, and it's their changes between members that test them. The runs have a frozen core, and on our test molecules r²SCAN's 2p shifts of Al, Si, P and S were on average 6 to 7% larger than all-electron PySCF's, by up to 0.6 eV, and some metals' were off by as large a share or more. A small shift whose initial- and final-state parts nearly cancel can be off by a larger one. A member with unlike atoms of an element gives the sort that its note names. Unless the quantity names an element, that atom can be of another element from one member to the next, as the one that binds comes first. Outside metals each face has its own zero, its vacuum level, so a change of binding energy between faces includes that of their potentials, and spectra wouldn't show it as it stands. Members can differ in their site and coverage, and their own records have the known errors."], "members": [{"member": "bare diamond(100), with symmetric dimers (2×1)", "note": "2p3/2 of S in C2H5S, bonded to C, and to C of the surface; counted from free EtSH's S bonded to H and C; its sort is unchecked against measurements", "r²SCAN": -1.07, "HSE06": -1.09, "PBEsol": -1.05}, {"member": "bare Si(100), with buckled dimers (p(2×2))", "note": "2p3/2 of S in C2H5S, bonded to C, and to Si of the surface; counted from free EtSH's S bonded to H and C; its sort is unchecked against measurements", "r²SCAN": -1.98, "HSE06": -2.02, "PBEsol": -2.03}], "agreement": {"margin": 0.1, "all methods": {"on_each_member's_sign": {"agree": 2, "disagree": 0}, "on_each_pair's_order": {"agree": 1, "disagree": 0}}, "HSE06 against r²SCAN": {"on_each_member's_sign": {"agree": 2, "disagree": 0}, "on_each_pair's_order": {"agree": 1, "disagree": 0}, "mean_difference": -0.03, "mean_absolute_difference_as_percent_of_the_mean_size": 2.0, "mean_absolute_difference_in_changes_between_members_as_percent_of_their_mean_size": 2.2}, "PBEsol against r²SCAN": {"on_each_member's_sign": {"agree": 2, "disagree": 0}, "on_each_pair's_order": {"agree": 1, "disagree": 0}, "mean_difference": -0.015, "mean_absolute_difference_as_percent_of_the_mean_size": 2.3, "mean_absolute_difference_in_changes_between_members_as_percent_of_their_mean_size": 7.7}}}, {"quantity": "C 1s binding energy from the clean face's vacuum level, in eV", "methods_and_checks": ["Plane-wave PAW DFT in VASP 6.6.1, as the difference of total energies with and without a core hole, corrected on a surface for the hole's periodic images. Each functional takes the same structure, which r²SCAN+rVV10 in our DFT code relaxed, mostly from a learned potential's proposal. Each element's binding energies are tied to one measured line, so the functionals' agreement on their size shows little, and it's their changes between members that test them. The runs have a frozen core, and on our test molecules r²SCAN's 2p shifts of Al, Si, P and S were on average 6 to 7% larger than all-electron PySCF's, by up to 0.6 eV, and some metals' were off by as large a share or more. A small shift whose initial- and final-state parts nearly cancel can be off by a larger one. A member with unlike atoms of an element gives the sort that its note names. Unless the quantity names an element, that atom can be of another element from one member to the next, as the one that binds comes first. Outside metals each face has its own zero, its vacuum level, so a change of binding energy between faces includes that of their potentials, and spectra wouldn't show it as it stands. Members can differ in their site and coverage, and their own records have the known errors."], "members": [{"member": "bare diamond(100), with symmetric dimers (2×1)", "note": "1s of C in C2H5S, bonded to 2 H, C and S; its sort is unchecked against measurements", "r²SCAN": 290.54, "HSE06": 290.55, "PBEsol": 290.57}, {"member": "bare Si(100), with buckled dimers (p(2×2))", "note": "1s of C in C2H5S, bonded to 2 H, C and S; its sort is unchecked against measurements", "r²SCAN": 290.19, "HSE06": 290.19, "PBEsol": 290.13}], "agreement": {"margin": 0.1, "all methods": {"on_each_member's_sign": {"agree": 2, "disagree": 0}, "on_each_pair's_order": {"agree": 1, "disagree": 0}}, "HSE06 against r²SCAN": {"on_each_member's_sign": {"agree": 2, "disagree": 0}, "on_each_pair's_order": {"agree": 1, "disagree": 0}, "mean_difference": 0.005, "mean_absolute_difference_as_percent_of_the_mean_size": 0.0, "mean_absolute_difference_in_changes_between_members_as_percent_of_their_mean_size": 2.9}, "PBEsol against r²SCAN": {"on_each_member's_sign": {"agree": 2, "disagree": 0}, "on_each_pair's_order": {"agree": 1, "disagree": 0}, "mean_difference": -0.015, "mean_absolute_difference_as_percent_of_the_mean_size": 0.0, "mean_absolute_difference_in_changes_between_members_as_percent_of_their_mean_size": 25.7}}}, {"quantity": "shift from free EtSH's C bonded to 2 H, C and S, in eV", "methods_and_checks": ["Plane-wave PAW DFT in VASP 6.6.1, as the difference of total energies with and without a core hole, corrected on a surface for the hole's periodic images. Each functional takes the same structure, which r²SCAN+rVV10 in our DFT code relaxed, mostly from a learned potential's proposal. Each element's binding energies are tied to one measured line, so the functionals' agreement on their size shows little, and it's their changes between members that test them. The runs have a frozen core, and on our test molecules r²SCAN's 2p shifts of Al, Si, P and S were on average 6 to 7% larger than all-electron PySCF's, by up to 0.6 eV, and some metals' were off by as large a share or more. A small shift whose initial- and final-state parts nearly cancel can be off by a larger one. A member with unlike atoms of an element gives the sort that its note names. Unless the quantity names an element, that atom can be of another element from one member to the next, as the one that binds comes first. Outside metals each face has its own zero, its vacuum level, so a change of binding energy between faces includes that of their potentials, and spectra wouldn't show it as it stands. Members can differ in their site and coverage, and their own records have the known errors."], "members": [{"member": "bare diamond(100), with symmetric dimers (2×1)", "note": "1s of C in C2H5S, bonded to 2 H, C and S; counted from free EtSH's C bonded to 2 H, C and S; its sort is unchecked against measurements", "r²SCAN": -1.0, "HSE06": -1.0, "PBEsol": -1.02}, {"member": "bare Si(100), with buckled dimers (p(2×2))", "note": "1s of C in C2H5S, bonded to 2 H, C and S; counted from free EtSH's C bonded to 2 H, C and S; its sort is unchecked against measurements", "r²SCAN": -1.35, "HSE06": -1.36, "PBEsol": -1.46}], "agreement": {"margin": 0.1, "all methods": {"on_each_member's_sign": {"agree": 2, "disagree": 0}, "on_each_pair's_order": {"agree": 1, "disagree": 0}}, "HSE06 against r²SCAN": {"on_each_member's_sign": {"agree": 2, "disagree": 0}, "on_each_pair's_order": {"agree": 1, "disagree": 0}, "mean_difference": -0.005, "mean_absolute_difference_as_percent_of_the_mean_size": 0.4, "mean_absolute_difference_in_changes_between_members_as_percent_of_their_mean_size": 2.9}, "PBEsol against r²SCAN": {"on_each_member's_sign": {"agree": 2, "disagree": 0}, "on_each_pair's_order": {"agree": 1, "disagree": 0}, "mean_difference": -0.065, "mean_absolute_difference_as_percent_of_the_mean_size": 5.5, "mean_absolute_difference_in_changes_between_members_as_percent_of_their_mean_size": 25.7}}}, {"quantity": "shift from free EtSH's C bonded to 3 H and C, in eV", "methods_and_checks": ["Plane-wave PAW DFT in VASP 6.6.1, as the difference of total energies with and without a core hole, corrected on a surface for the hole's periodic images. Each functional takes the same structure, which r²SCAN+rVV10 in our DFT code relaxed, mostly from a learned potential's proposal. Each element's binding energies are tied to one measured line, so the functionals' agreement on their size shows little, and it's their changes between members that test them. The runs have a frozen core, and on our test molecules r²SCAN's 2p shifts of Al, Si, P and S were on average 6 to 7% larger than all-electron PySCF's, by up to 0.6 eV, and some metals' were off by as large a share or more. A small shift whose initial- and final-state parts nearly cancel can be off by a larger one. A member with unlike atoms of an element gives the sort that its note names. Unless the quantity names an element, that atom can be of another element from one member to the next, as the one that binds comes first. Outside metals each face has its own zero, its vacuum level, so a change of binding energy between faces includes that of their potentials, and spectra wouldn't show it as it stands. Members can differ in their site and coverage, and their own records have the known errors."], "members": [{"member": "bare diamond(100), with symmetric dimers (2×1)", "note": "1s of C in C2H5S, bonded to 3 H and C; counted from free EtSH's C bonded to 3 H and C; its sort is unchecked against measurements", "r²SCAN": -0.56, "HSE06": -0.58, "PBEsol": -0.58}, {"member": "bare Si(100), with buckled dimers (p(2×2))", "note": "1s of C in C2H5S, bonded to 3 H and C; counted from free EtSH's C bonded to 3 H and C; its sort is unchecked against measurements", "r²SCAN": -0.83, "HSE06": -0.86, "PBEsol": -0.89}], "agreement": {"margin": 0.1, "all methods": {"on_each_member's_sign": {"agree": 2, "disagree": 0}, "on_each_pair's_order": {"agree": 1, "disagree": 0}}, "HSE06 against r²SCAN": {"on_each_member's_sign": {"agree": 2, "disagree": 0}, "on_each_pair's_order": {"agree": 1, "disagree": 0}, "mean_difference": -0.025, "mean_absolute_difference_as_percent_of_the_mean_size": 3.6, "mean_absolute_difference_in_changes_between_members_as_percent_of_their_mean_size": 3.7}, "PBEsol against r²SCAN": {"on_each_member's_sign": {"agree": 2, "disagree": 0}, "on_each_pair's_order": {"agree": 1, "disagree": 0}, "mean_difference": -0.04, "mean_absolute_difference_as_percent_of_the_mean_size": 5.8, "mean_absolute_difference_in_changes_between_members_as_percent_of_their_mean_size": 14.8}}}, {"quantity": "shift from the substrate's own line, of a surface atom that the species has changed, in eV", "methods_and_checks": ["Plane-wave PAW DFT in VASP 6.6.1, as the difference of total energies with and without a core hole, corrected on a surface for the hole's periodic images. Each functional takes the same structure, which r²SCAN+rVV10 in our DFT code relaxed, mostly from a learned potential's proposal. Each element's binding energies are tied to one measured line, so the functionals' agreement on their size shows little, and it's their changes between members that test them. The runs have a frozen core, and on our test molecules r²SCAN's 2p shifts of Al, Si, P and S were on average 6 to 7% larger than all-electron PySCF's, by up to 0.6 eV, and some metals' were off by as large a share or more. A small shift whose initial- and final-state parts nearly cancel can be off by a larger one. A member with unlike atoms of an element gives the sort that its note names. Unless the quantity names an element, that atom can be of another element from one member to the next, as the one that binds comes first. Outside metals each face has its own zero, its vacuum level, so a change of binding energy between faces includes that of their potentials, and spectra wouldn't show it as it stands. Members can differ in their site and coverage, and their own records have the known errors."], "members": [{"member": "bare diamond(100), with symmetric dimers (2×1)", "note": "1s of surface C bonded to 3 C, and to S of the species; its sort is unchecked against measurements", "r²SCAN": 0.1, "HSE06": 0.13, "PBEsol": 0.1}, {"member": "bare Si(100), with buckled dimers (p(2×2))", "note": "2p3/2 of surface Si bonded to 3 Si, and to S of the species; its sort is unchecked against measurements", "r²SCAN": 0.62, "HSE06": 0.64, "PBEsol": 0.56}], "agreement": {"margin": 0.1, "all methods": {"on_each_member's_sign": {"agree": 1, "disagree": 0, "too_close_to_tell": 1}, "on_each_pair's_order": {"agree": 1, "disagree": 0}}, "HSE06 against r²SCAN": {"on_each_member's_sign": {"agree": 1, "disagree": 0, "too_close_to_tell": 1}, "on_each_pair's_order": {"agree": 1, "disagree": 0}, "mean_difference": 0.025, "mean_absolute_difference_as_percent_of_the_mean_size": 6.9, "mean_absolute_difference_in_changes_between_members_as_percent_of_their_mean_size": 1.9}, "PBEsol against r²SCAN": {"on_each_member's_sign": {"agree": 1, "disagree": 0, "too_close_to_tell": 1}, "on_each_pair's_order": {"agree": 1, "disagree": 0}, "mean_difference": -0.03, "mean_absolute_difference_as_percent_of_the_mean_size": 8.3, "mean_absolute_difference_in_changes_between_members_as_percent_of_their_mean_size": 11.5}}}]}